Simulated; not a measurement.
{"formula": "YRuCu", "space_group": "Cmcm", "property": "orbital make-up of the electronic states", "method": {"name": "r²SCAN, with Löwdin's projections of the states", "program": "our DFT code", "known_error": "In our tests on 61 crystals, our DFT code and VASP agreed within 0.05 eV on a centre and 1 point on a share nine times in ten, but another choice of orbitals often changes a share by 10 to 60% of itself, and typically moves a centre by 0.1 eV, or by 0.3 for an early metal's d and 0.7 for a metal's p."}, "notes": ["Our DFT code projects the states on free atoms' orbitals, made orthogonal by Löwdin's method, and our own script averages over energy, so counts and shares are approximate.", "A shell's centre is the mean energy of the middle 80% of its filled states, over all its element's atoms, and its marks are the means around their 10% and 90% points. Its count includes its share of the bonds, so a formally empty shell has one too.", "Energies are from the Fermi level, and states are counted down to −12 eV, or −17 for Y 4d. A shell may have gaps between its marks, so its centre is a mean and needn't be a level. Weight in a distant band can pull a mark far out, and the centre too.", "Densities of states are of both spins, and are converged to about 5%, except beside narrow peaks and in dips. Those at the Fermi level are averaged over about 0.1 eV, so beside a steep edge they take in its tail.", "The rest of the states lies in shells that aren't named, such as most elements' outer s, or in no orbital, as between the atoms. Most metals' empty p shells aren't projected on, so their neighbours' counts and shares take in part of that weight.", "The d shell of Y is wide enough to take in part of the neighbours' states, so its weight in the filled states and at the Fermi level can be too high."], "values": {"filled_shells": {"Y 4d": {"electrons_per_atom": 2.1, "centre_eV": -2.28, "lower_mark_eV": -4.6, "upper_mark_eV": -0.3}, "Ru 4d": {"electrons_per_atom": 7.4, "centre_eV": -2.28, "lower_mark_eV": -4.4, "upper_mark_eV": -0.8}, "Cu 3d": {"electrons_per_atom": 9.6, "centre_eV": -3.4, "lower_mark_eV": -4.2, "upper_mark_eV": -2.1}}, "states_at_the_fermi_level_per_eV_per_atom": 0.63, "mean_states_per_eV_per_atom_in_ranges_from_the_fermi_level": {"−1.5 to 0 eV": 0.9, "−0.3 to 0 eV": 0.69, "0 to 0.3 eV": 0.57, "0 to 1.5 eV": 0.79}, "shares_at_the_fermi_level_percent": {"Ru 4d": 41, "Y 4d": 33, "Cu 3d": 5, "the rest": 21}, "states_at_the_fermi_level_per_eV_per_atom_of_its_element": {"Y 4d": 0.64, "Ru 4d": 0.78, "Cu 3d": 0.097}}, "structure": {"cell": {"a": 4.338, "b": 9.512, "c": 5.125}, "sites": [["Y", "4c", 0, 0.2918, 0.25], ["Ru", "4a", 0, 0, 0], ["Cu", "4c", 0, 0.5753, 0.25]], "relaxed_in": "r²SCAN", "starting_structure": "a calculated one from the Alexandria database"}, "ground_state": {"method": "r²SCAN", "program": "our DFT code", "energy_above_hull_meV_per_atom": 69, "magnetic_order": "none"}, "notes_on_the_results": {"notes": ["Within 1.5 eV of the Fermi level the density of states, per eV and atom and averaged over about 0.1 eV, is highest (1.57) at −1.10 eV. Within 1.5 eV of the Fermi level it is lowest (0.45) at −0.45 eV.", "The remaining notes are on the crystal's structure and ground state.", "The crystal lies 69 meV per atom above another structure of this formula, one from Alexandria in space group Imma."]}, "run_times": {"this_property": ["Our DFT code, r²SCAN single point with density of states (6 atoms, 567 k-points, 3,757-point k-mesh for the density of states): 17 s on 16 vCPUs (AMD EPYC)."]}}